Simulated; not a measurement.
{"material": "Nb₃Rh on In₂AsP(001)", "family": "metallic compounds on III–V and II–VI semiconductors", "design": {"semiconductor": "In2AsP", "face": "(001)", "contact": "Nb3Rh"}, "name": "Nb₃Rh on In₂AsP(001)", "semiconductor": "In2AsP", "semiconductor_face": "(001)", "contact": "Nb3Rh", "contact_structure": "relaxed from COD 1538197", "contact_space_group": "Pm-3n", "spin": "none, so any magnetic order is left out", "terminating_element": null, "segregated_element": null, "method": "Periodic cells of alternating semiconductor and contact, each with two interfaces and its own orientation of the contact, which takes the strain. The learned potential PET-MAD chose each cell's endings and arrangement. Our DFT code then relaxed all but the semiconductor's middle in r²SCAN (PAW, 480 eV). A barrier joins r²SCAN's Fermi level to the bulk's HSE06 band edges through the electrostatic potential in that middle, with spin–orbit coupling in the valence edge. It and the interface energy are means of the cell's two interfaces. The interface energy is against the bulk semiconductor and the strained contact, whose strain energy is the learned potential's, at the chemical potentials given, which are in the middle of any range that is left free, and against the pure element for any added atoms. That with no reservoir has each cell at the potentials that favour it least, of those that the two crystals allow with the difference between the two mixed elements held as given. A relaxation has settled once its forces are under 0.12 eV/Å and the next step promises under 0.03 eV, or once they are under 0.35 eV/Å and two steps have gained under 0.03 eV.", "check_against_measurements": {"summary": "This method failed its comparison with measurements on such contacts. Against 47 published barriers of cleanly laid contacts on III–V crystals, nearly all pure metals and two on an antimony-covered face, it was 0.30 eV off (root mean square), and 0.19 eV too low on average. The difference between two contacts on one crystal was 0.22 eV off, which is worse than the 0.17 eV of predicting none, though the difference between two semiconductors under one metal did beat that. These compounds, the ordered alloys and interface energies are unchecked. So these values are this method's, and aren't known to be a real contact's.", "properties": {}}, "notes": ["with one cell, the barrier is that of the arrangement found, and another search could give a different one", "arsenic's chemical potential is against its layers as r²SCAN relaxed them, which lie much further apart than in grey arsenic", "every interface is clean and at 0 K; the search lets the outer 3 to 4 Å of each crystal mix, which for a reactive metal can take up most or all of the contact, as that may be only 11 Å thick", "the search is short and can miss the lowest arrangement, and the barriers have no image lowering or band bending", "the k-mesh is shifted to leave out the zone's centre, so states at a band's very edge aren't sampled; a negative barrier means that the Fermi level lies in the band, and its size is rough", "VASP supplied the band edges' small steps from the k-mesh to the true extrema, and the spin–orbit shift", "the two mixed elements' chemical potentials differ as the energies of formation of InAs and InP do, or as nearly as the contact allows", "In₂AsP is an ordered crystal, which stands for the alloy with equal parts"], "caution": "Some of these results are doubtful; see the notes after them.", "electron_barrier_eV": -0.02, "hole_barrier_eV": 0.77, "hse06_band_gap_eV": 0.75, "interface_energy_J_per_m2": 0.16, "interface_energy_with_no_reservoir_J_per_m2": 0.66, "values_are": "means over the cells", "cells_without_a_result": 0, "barrier_standard_error_eV": 0.14, "barrier_standard_error_is": "from the 0.14 eV by which such a contact's cells usually scatter", "chemical_potentials_against_the_elements_eV": {"In": -0.37, "As": -0.39, "P": -0.37, "Nb": -0.21, "Rh": -0.63}, "cells": [{"contact_face": "(110)", "contact_strains_percent": [1.1, -4.7], "area_angstrom2": 108.3, "formula": "As31In54Nb72P31Rh18", "electron_barrier_eV": -0.02, "hole_barrier_eV": 0.77, "interface_energy_J_per_m2": 0.16, "rough_electron_barriers_at_the_semiconductors_upper_and_lower_faces_from_the_field_in_its_middle_eV": [-0.11, 0.07], "k_mesh": [4, 2, 1], "largest_force_eV_per_angstrom": 0.119, "relaxation_settled": true, "thickest_mixed_layer_angstrom": 1.3, "contact_atoms": 90, "contact_atoms_over_3.6_angstrom_from_the_semiconductors": 53, "structure_from_the_learned_potential": {"lattice_angstrom": [[0.0, 8.496, 0.0], [-12.742, 0.0, 0.0], [-4.44, 3.842, 42.457]], "species": ["Rh", "Rh", "Rh", "Rh", "Rh", "Rh", "Nb", "Nb", "Nb", "Nb", "Nb", "Nb", "Nb", "Nb", "Nb", "Nb", "Nb", "Nb", "Nb", "Nb", "Nb", "Nb", "Nb", "Nb", "P", "P", "P", "P", "P", "P", "Nb", "As", "In", "In", "In", "In", "In", "In", "As", "As", "As", "As", "As", "As", "In", "In", "In", "In", "In", "In", "P", "P", "P", "P", "P", "P", "In", "In", "In", "In", "In", "In", "As", "As", "As", "As", "As", "As", "In", "In", "In", "In", "In", "In", "P", "P", "P", "P", "P", "P", "In", "In", "In", "In", "In", "In", "As", "As", "As", "As", "As", "As", "In", "In", "In", "In", "In", "In", "P", "P", "P", "P", "P", "P", "In", "In", "In", "In", "In", "In", "As", "As", "As", "As", "As", "As", "In", "In", "In", "In", "In", "In", "P", "P", "P", "P", "P", "P", "In", "In", "In", "In", "In", "In", "As", "As", "As", "As", "As", "As", "Nb", "Nb", "Nb", "Nb", "Nb", "P", "Nb", "Nb", "Nb", "Nb", "Nb", "Nb", "Nb", "Nb", "Nb", "Nb", "Nb", "Nb", "Rh", "Rh", "Rh", "Rh", "Rh", "Rh", "Nb", "Nb", "Nb", "Nb", "Nb", "Nb", "Nb", "Nb", "Nb", "Nb", "Nb", "Nb", "Nb", "Nb", "Nb", "Nb", "Nb", "Nb", "Rh", "Rh", "Rh", "Rh", "Rh", "Rh", "Nb", "Nb", "Nb", "Nb", "Nb", "Nb", "Nb", "Nb", "Nb", "Nb", "Nb", "Nb", "Nb", "Nb", "Nb", "Nb", "Nb", "Nb"], "cartesian_positions_angstrom": [[-12.608, 3.942, -17.677], [-8.326, 2.57, -17.634], [-12.601, 8.225, -17.632], [-4.089, 1.114, -17.593], [-4.128, 5.408, -17.573], [-8.315, 6.774, -17.571], [-1.395, 6.023, -16.823], [-2.537, 3.285, -16.794], [-11.02, 6.12, -16.806], [-5.628, 3.202, -16.772], [-6.814, 0.494, -16.757], [-9.901, 0.375, -16.735], [-10.49, 3.246, -15.956], [-1.966, 0.424, -15.754], [-12.588, 1.833, -15.723], [-8.375, 4.642, -15.646], [-4.073, 7.52, -15.601], [-6.22, 6.096, -15.559], [-12.129, 7.533, -14.8], [-3.551, 4.715, -14.776], [-0.304, 4.586, -14.785], [-8.798, 7.459, -14.689], [-8.0, 1.88, -14.681], [-4.541, 1.851, -14.632], [-6.231, 3.744, -14.449], [-1.803, 6.679, -14.443], [-6.332, 8.434, -14.414], [-10.602, 5.466, -14.417], [-1.996, 2.618, -14.403], [-10.478, 1.054, -14.336], [-10.42, 3.307, -13.2], [-4.831, 6.281, -13.17], [-8.084, 5.257, -12.566], [0.045, 8.266, -12.132], [-4.242, 0.326, -12.116], [-4.308, 3.609, -12.023], [-8.454, 8.321, -11.924], [-0.185, 4.146, -11.938], [-10.485, 4.199, -10.686], [-6.431, 4.307, -10.601], [-2.09, 8.493, -10.58], [-10.642, 0.053, -10.447], [-2.243, 4.19, -10.406], [-6.311, 0.062, -10.438], [-10.61, 6.36, -8.982], [-10.607, 2.17, -8.928], [-6.347, 6.382, -8.964], [-6.41, 2.201, -8.96], [-2.144, 6.404, -8.953], [-2.113, 2.051, -8.913], [-8.495, 6.372, -7.501], [-8.495, 2.124, -7.501], [-4.247, 6.372, -7.501], [-4.247, 2.124, -7.501], [0.0, 6.372, -7.501], [0.0, 2.124, -7.501], [-8.495, 8.496, -6.048], [-8.495, 4.248, -6.048], [-4.247, 8.496, -6.048], [-4.247, 4.248, -6.048], [0.0, 0.0, -6.048], [0.0, 4.248, -6.048], [-10.618, 8.496, -4.501], [-10.618, 4.248, -4.501], [-6.371, 8.496, -4.501], [-6.371, 4.248, -4.501], [-2.124, 8.496, -4.501], [-2.124, 4.248, -4.501], [-10.618, 6.372, -2.952], [-10.618, 2.124, -2.952], [-6.371, 6.372, -2.952], [-6.371, 2.124, -2.952], [-2.124, 6.372, -2.952], [-2.124, 2.124, -2.952], [-8.495, 6.372, -1.5], [-8.495, 2.124, -1.5], [-4.247, 6.372, -1.5], [-4.247, 2.124, -1.5], [0.0, 6.372, -1.5], [0.0, 2.124, -1.5], [-8.495, 8.496, -0.047], [-8.495, 4.248, -0.047], [-4.247, 8.496, -0.047], [-4.247, 4.248, -0.047], [0.0, 0.0, -0.047], [0.0, 4.248, -0.047], [-10.618, 8.496, 1.5], [-10.618, 4.248, 1.5], [-6.371, 8.496, 1.5], [-6.371, 4.248, 1.5], [-2.124, 8.496, 1.5], [-2.124, 4.248, 1.5], [-10.618, 6.372, 3.048], [-10.618, 2.124, 3.048], [-6.371, 6.372, 3.048], [-6.371, 2.124, 3.048], [-2.124, 6.372, 3.048], [-2.124, 2.124, 3.048], [-8.495, 6.372, 4.501], [-8.495, 2.124, 4.501], [-4.247, 6.372, 4.501], [-4.247, 2.124, 4.501], [0.0, 6.372, 4.501], [0.0, 2.124, 4.501], [-8.495, 8.496, 5.954], [-8.495, 4.248, 5.954], [-4.247, 8.496, 5.954], [-4.247, 4.248, 5.954], [0.0, 0.0, 5.954], [0.0, 4.248, 5.954], [-10.618, 8.496, 7.501], [-10.618, 4.248, 7.501], [-6.371, 8.496, 7.501], [-6.371, 4.248, 7.501], [-2.124, 8.496, 7.501], [-2.124, 4.248, 7.501], [-10.657, 6.378, 9.05], [-10.653, 2.132, 9.061], [-6.357, 6.382, 9.003], [-6.4, 2.113, 9.005], [-2.099, 6.364, 9.055], [-2.096, 2.119, 9.066], [-4.244, 6.393, 10.458], [-8.508, 2.053, 10.469], [-8.493, 6.405, 10.451], [-4.273, 2.055, 10.462], [-12.743, 6.369, 10.606], [-12.743, 2.24, 10.638], [-8.235, 4.235, 11.809], [-4.5, 4.224, 11.825], [-0.034, 0.107, 12.04], [-4.525, 0.02, 12.042], [-8.318, 8.406, 12.06], [-12.651, 4.348, 12.281], [-10.35, 3.581, 13.846], [-2.352, 0.653, 13.871], [-10.599, 7.795, 13.927], [-2.303, 4.988, 13.948], [-6.365, 6.327, 14.079], [-6.404, 2.179, 14.088], [-0.536, 7.024, 14.475], [-8.89, 1.347, 14.517], [-3.896, 7.127, 14.568], [-4.799, 4.203, 14.632], [-7.942, 4.318, 14.628], [-12.596, 1.76, 15.395], [-0.007, 4.272, 15.369], [-2.186, 2.81, 15.594], [-10.608, 5.677, 15.579], [-8.507, 7.074, 15.634], [-6.416, 0.002, 15.673], [-4.32, 1.422, 15.669], [-1.569, 0.006, 16.403], [-11.198, 0.052, 16.396], [-10.22, 2.759, 16.404], [-2.689, 5.726, 16.511], [-7.013, 2.873, 16.615], [-5.826, 5.618, 16.623], [-0.019, 6.371, 17.357], [-4.267, 7.789, 17.434], [-8.561, 0.719, 17.434], [-4.263, 3.541, 17.457], [-8.551, 4.964, 17.44], [-0.087, 2.2, 17.648], [-2.72, 1.401, 18.346], [-11.209, 4.288, 18.295], [-6.956, 7.085, 18.373], [-5.882, 1.434, 18.381], [-1.614, 4.28, 18.328], [-10.118, 7.093, 18.343], [-0.023, -0.012, 19.222], [-8.58, 2.861, 19.254], [-4.266, 5.67, 19.28], [-2.147, 7.104, 19.27], [-10.665, 1.419, 19.275], [-6.418, 4.259, 19.338], [-4.825, -0.0, 20.208], [-0.599, 2.868, 20.26], [-9.088, 5.684, 20.207], [-3.749, 2.847, 20.218], [-12.236, 5.681, 20.199], [-8.014, 0.031, 20.209], [-2.163, 4.979, 21.126], [-10.663, 7.808, 21.142], [-6.428, 2.145, 21.133], [-2.15, 0.722, 21.116], [-10.669, 3.556, 21.131], [-6.42, 6.395, 21.14], [-0.577, 7.081, 22.039], [-9.096, 1.446, 22.058], [-4.837, 4.254, 22.047], [-3.748, 7.098, 22.037], [-12.233, 1.424, 22.055], [-8.008, 4.266, 22.068], [-10.651, 5.675, 22.939], [-6.438, 0.028, 22.924], [-2.156, 2.846, 22.961], [-0.031, 4.259, 23.001], [-8.549, 7.11, 22.977], [-4.288, 1.433, 22.959], [-2.711, 5.654, 23.887], [-11.235, 0.045, 23.959], [-6.985, 2.859, 23.937], [-1.608, 0.023, 23.88], [-10.094, 2.826, 23.969], [-5.857, 5.668, 23.916]]}, "structure_relaxed_in_r2scan": {"lattice_angstrom": [[0.0, 8.496, 0.0], [-12.742, 0.0, 0.0], [-4.437, 3.846, 42.518]], "species": ["Rh", "Rh", "Rh", "Rh", "Rh", "Rh", "Nb", "Nb", "Nb", "Nb", "Nb", "Nb", "Nb", "Nb", "Nb", "Nb", "Nb", "Nb", "Nb", "Nb", "Nb", "Nb", "Nb", "Nb", "P", "P", "P", "P", "P", "P", "Nb", "As", "In", "In", "In", "In", "In", "In", "As", "As", "As", "As", "As", "As", "In", "In", "In", "In", "In", "In", "P", "P", "P", "P", "P", "P", "In", "In", "In", "In", "In", "In", "As", "As", "As", "As", "As", "As", "In", "In", "In", "In", "In", "In", "P", "P", "P", "P", "P", "P", "In", "In", "In", "In", "In", "In", "As", "As", "As", "As", "As", "As", "In", "In", "In", "In", "In", "In", "P", "P", "P", "P", "P", "P", "In", "In", "In", "In", "In", "In", "As", "As", "As", "As", "As", "As", "In", "In", "In", "In", "In", "In", "P", "P", "P", "P", "P", "P", "In", "In", "In", "In", "In", "In", "As", "As", "As", "As", "As", "As", "Nb", "Nb", "Nb", "Nb", "Nb", "P", "Nb", "Nb", "Nb", "Nb", "Nb", "Nb", "Nb", "Nb", "Nb", "Nb", "Nb", "Nb", "Rh", "Rh", "Rh", "Rh", "Rh", "Rh", "Nb", "Nb", "Nb", "Nb", "Nb", "Nb", "Nb", "Nb", "Nb", "Nb", "Nb", "Nb", "Nb", "Nb", "Nb", "Nb", "Nb", "Nb", "Rh", "Rh", "Rh", "Rh", "Rh", "Rh", "Nb", "Nb", "Nb", "Nb", "Nb", "Nb", "Nb", "Nb", "Nb", "Nb", "Nb", "Nb", "Nb", "Nb", "Nb", "Nb", "Nb", "Nb"], "cartesian_positions_angstrom": [[-12.61, 3.937, -17.716], [-8.352, 2.558, -17.675], [-12.616, 8.204, -17.674], [-4.075, 1.118, -17.633], [-4.114, 5.375, -17.616], [-8.325, 6.78, -17.617], [-1.394, 6.018, -16.827], [-2.53, 3.284, -16.794], [-10.992, 6.112, -16.78], [-5.644, 3.198, -16.756], [-6.808, 0.509, -16.758], [-9.918, 0.374, -16.721], [-10.508, 3.245, -15.948], [-1.964, 0.402, -15.73], [-12.6, 1.815, -15.725], [-8.378, 4.635, -15.644], [-4.09, 7.52, -15.613], [-6.227, 6.112, -15.484], [-12.113, 7.533, -14.798], [-3.532, 4.696, -14.793], [-0.317, 4.584, -14.782], [-8.833, 7.445, -14.704], [-8.003, 1.876, -14.703], [-4.517, 1.857, -14.62], [-6.237, 3.728, -14.443], [-1.814, 6.664, -14.458], [-6.345, 8.454, -14.428], [-10.619, 5.437, -14.396], [-1.99, 2.614, -14.418], [-10.484, 1.071, -14.336], [-10.346, 3.303, -13.198], [-4.788, 6.277, -13.159], [-8.069, 5.189, -12.595], [0.065, 8.186, -12.101], [-4.235, 0.337, -12.113], [-4.325, 3.62, -12.025], [-8.45, 8.272, -11.961], [-0.155, 4.227, -11.941], [-10.481, 4.216, -10.658], [-6.464, 4.293, -10.58], [-2.086, 8.495, -10.57], [-10.615, 0.04, -10.454], [-2.244, 4.21, -10.426], [-6.315, 0.057, -10.457], [-10.612, 6.352, -8.989], [-10.612, 2.163, -8.949], [-6.341, 6.384, -8.98], [-6.417, 2.183, -8.966], [-2.143, 6.405, -8.956], [-2.105, 2.068, -8.929], [-8.495, 6.372, -7.501], [-8.495, 2.124, -7.501], [-4.247, 6.372, -7.501], [-4.247, 2.124, -7.501], [0.0, 6.372, -7.501], [0.0, 2.124, -7.501], [-8.495, 8.496, -6.048], [-8.495, 4.248, -6.048], [-4.247, 8.496, -6.048], [-4.247, 4.248, -6.048], [0.0, 0.0, -6.048], [0.0, 4.248, -6.048], [-10.618, 8.496, -4.501], [-10.618, 4.248, -4.501], [-6.371, 8.496, -4.501], [-6.371, 4.248, -4.501], [-2.124, 8.496, -4.501], [-2.124, 4.248, -4.501], [-10.618, 6.372, -2.952], [-10.618, 2.124, -2.952], [-6.371, 6.372, -2.952], [-6.371, 2.124, -2.952], [-2.124, 6.372, -2.952], [-2.124, 2.124, -2.952], [-8.495, 6.372, -1.5], [-8.495, 2.124, -1.5], [-4.247, 6.372, -1.5], [-4.247, 2.124, -1.5], [0.0, 6.372, -1.5], [0.0, 2.124, -1.5], [-8.495, 8.496, -0.047], [-8.495, 4.248, -0.047], [-4.247, 8.496, -0.047], [-4.247, 4.248, -0.047], [0.0, 0.0, -0.047], [0.0, 4.248, -0.047], [-10.618, 8.496, 1.5], [-10.618, 4.248, 1.5], [-6.371, 8.496, 1.5], [-6.371, 4.248, 1.5], [-2.124, 8.496, 1.5], [-2.124, 4.248, 1.5], [-10.618, 6.372, 3.048], [-10.618, 2.124, 3.048], [-6.371, 6.372, 3.048], [-6.371, 2.124, 3.048], [-2.124, 6.372, 3.048], [-2.124, 2.124, 3.048], [-8.495, 6.372, 4.501], [-8.495, 2.124, 4.501], [-4.247, 6.372, 4.501], [-4.247, 2.124, 4.501], [0.0, 6.372, 4.501], [0.0, 2.124, 4.501], [-8.495, 8.496, 5.954], [-8.495, 4.248, 5.954], [-4.247, 8.496, 5.954], [-4.247, 4.248, 5.954], [0.0, 0.0, 5.954], [0.0, 4.248, 5.954], [-10.618, 8.496, 7.501], [-10.618, 4.248, 7.501], [-6.371, 8.496, 7.501], [-6.371, 4.248, 7.501], [-2.124, 8.496, 7.501], [-2.124, 4.248, 7.501], [-10.662, 6.378, 9.055], [-10.659, 2.132, 9.053], [-6.38, 6.382, 9.015], [-6.384, 2.112, 9.012], [-2.073, 6.361, 9.055], [-2.091, 2.116, 9.075], [-4.243, 6.311, 10.416], [-8.508, 2.146, 10.415], [-8.512, 6.458, 10.466], [-4.26, 2.011, 10.482], [-12.732, 6.341, 10.617], [-12.739, 2.198, 10.643], [-8.263, 4.286, 11.833], [-4.492, 4.179, 11.868], [-0.01, 0.059, 12.052], [-4.377, -0.098, 11.989], [-8.441, 8.531, 12.014], [-12.65, 4.29, 12.287], [-10.336, 3.521, 13.812], [-2.337, 0.653, 13.855], [-10.593, 7.763, 13.938], [-2.318, 5.071, 13.929], [-6.364, 6.368, 14.044], [-6.416, 2.18, 14.047], [-0.539, 7.052, 14.528], [-8.861, 1.323, 14.563], [-3.916, 7.17, 14.614], [-4.791, 4.216, 14.677], [-7.945, 4.344, 14.645], [-12.608, 1.771, 15.399], [-0.03, 4.288, 15.325], [-2.194, 2.828, 15.597], [-10.613, 5.667, 15.584], [-8.492, 7.068, 15.638], [-6.411, 0.026, 15.723], [-4.329, 1.443, 15.631], [-1.578, 0.023, 16.418], [-11.193, 0.057, 16.406], [-10.213, 2.756, 16.378], [-2.686, 5.72, 16.503], [-6.986, 2.864, 16.598], [-5.851, 5.657, 16.605], [-0.006, 6.372, 17.393], [-4.257, 7.797, 17.466], [-8.569, 0.722, 17.467], [-4.283, 3.541, 17.477], [-8.549, 4.964, 17.466], [-0.08, 2.184, 17.661], [-2.691, 1.42, 18.348], [-11.199, 4.263, 18.308], [-6.936, 7.088, 18.403], [-5.884, 1.445, 18.4], [-1.609, 4.295, 18.349], [-10.134, 7.079, 18.34], [-0.018, -0.004, 19.273], [-8.564, 2.856, 19.275], [-4.27, 5.67, 19.298], [-2.144, 7.098, 19.269], [-10.659, 1.417, 19.294], [-6.424, 4.269, 19.345], [-4.81, 0.007, 20.242], [-0.584, 2.881, 20.276], [-9.093, 5.691, 20.229], [-3.745, 2.848, 20.225], [-12.256, 5.672, 20.216], [-8.023, 0.026, 20.23], [-2.164, 4.979, 21.159], [-10.668, 7.802, 21.163], [-6.417, 2.153, 21.159], [-2.152, 0.708, 21.142], [-10.661, 3.549, 21.147], [-6.418, 6.389, 21.17], [-0.56, 7.094, 22.071], [-9.083, 1.457, 22.088], [-4.831, 4.256, 22.065], [-3.748, 7.088, 22.068], [-12.237, 1.424, 22.094], [-8.026, 4.256, 22.093], [-10.65, 5.672, 22.996], [-6.438, 0.034, 22.957], [-2.158, 2.842, 22.993], [-0.031, 4.259, 23.022], [-8.555, 7.112, 22.993], [-4.288, 1.425, 22.995], [-2.715, 5.639, 23.933], [-11.214, 0.034, 24.002], [-6.981, 2.86, 23.974], [-1.603, 0.032, 23.929], [-10.11, 2.812, 24.034], [-5.873, 5.674, 23.944]]}}], "notes_on_the_results": {"notes": ["in cell 1 the two interfaces together are rich in the semiconductor's anions, as the search could choose among a face's endings and add atoms; a real contact with fewer to draw on could have another barrier", "at electron barriers under 0.10 eV the Fermi level is inside r²SCAN's own conduction band, whose electrons may hold the barrier up", "the search could add or remove atoms at the chemical potentials given, as if from a reservoir, and the interface energy includes what that gained; had the two crystals been their only source, with pure elements left over or the alloy's proportions shifted, the same cells would give 0.66 J/m², or less if those elements reacted in turn", "along (001) this ordered alloy is a stack of pure planes, and the search tried only three of each face's four endings, so which parent compound's layer meets the contact, and a surplus of up to a plane, may come from that limit or from only a slight preference"]}, "run_times": ["structure search with the learned potential PET-MAD (206 atoms): 1,350 s on 16 vCPUs (AMD EPYC).", "r²SCAN relaxation in our DFT code (206 atoms): 255 s on 60 vCPUs (AMD EPYC).", "r²SCAN single point in our DFT code (206 atoms): 518 s on 60 vCPUs (AMD EPYC)."]}